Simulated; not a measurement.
{"case": "Mg in place of Ge or Si at the interface of Ge on Si(001)", "method": "The results below are calculated by density functional theory, and not measured. Each follows the name of its functional. The learned potential PET-MAD relaxed 135 starting structures. From its lowest and displacements of the best, r²SCAN in our DFT code (PAW, 500 eV, Gaussian smearing of 0.1 eV) relaxed 27 to 0.02 eV/Å on a shifted 3×3 k-mesh, and gave the listed sites' values on 7×7. The cell keeps the clean superlattice's size. HSE06, also in our DFT code, ran on the whole cell at r²SCAN's structures. Its value is its difference from r²SCAN on 3×3, added to r²SCAN's. Taking that on 2×2 instead moves the energies and shifts that are given by up to 0.05 eV. For 1 of HSE06's sites our DFT code warned that a state with a gap or unpaired electrons might lie lower, which wasn't pursued. Band edges are the bulk crystal's in the same functional, placed in the cell by the potential at its atoms. For the lower density, only each region's lowest site, and any undistorted rival of a distorted one, were relaxed again by r²SCAN in a wider cell, with spin where they had it and values on 4×4. The meshes leave a change of under about 0.03 eV between the densities unresolved. A site has spin only where a moment is given. Nothing has spin–orbit coupling.", "check_against_measurements": "Eight partition energies, of B, P and As between Si or Ge and SiGe and of Be and Zn at junctions on GaAs and InP, were compared with values worked out from measured concentrations, after scaling to the measured alloy where that differed. r²SCAN had the preferred side right in all eight and missed them by 0.05 eV (root mean square), and HSE06 by 0.07 eV, against 0.12 eV for guessing no preference. Arsenic was tested only against Ge, and the values on Si are means over two ordered alloys, of which that with 25% Ge gave P no preference. No measurement tested the segregation energies to the interface itself, the shifts, the offsets, any interstitial, any other dopant or host, or any other sort of junction.", "numerical_checks": "In 13 cases at such junctions, r²SCAN single points in VASP came within 0.02 eV of our DFT code's for one segregation energy each and any shift, and a finer k-mesh moved those by up to 0.02 eV. A longer search found no lower site for that energy. In eight more, with Li, Na, Cu, Br, Tl, Pb, Sc and Cd, r²SCAN in VASP came within 0.03 eV.", "limits": "This is one ordered interface at 0 K, with one dopant atom in each cell. It has no steps, dislocations, vacancies, clusters or second phases, which can dominate a real sample, and nothing tests whether so much of the dopant would dissolve.", "interface": "Calculated figures here are r²SCAN's, unless another method is named. The cell is a coherent (001) superlattice of 27 Å of Si and 29 Å of Ge, in the diamond structure, at r²SCAN's lattice constant of Si (a = 5.444 Å). The Ge is compressed by 4.1% in the plane. In r²SCAN the clean cell has a gap of only 0.17 eV on a k-mesh through Γ, so a small shift of the bands can move charge between the layers. The atoms and the period were relaxed in r²SCAN from the ideal lattice's sites. No intermixed or stepped interface was tried, and there are no dislocations.", "definitions": "The segregation energy is that of the cell with Mg on the lowest site found at the interface, less that with it on the lowest found in one side's interior, both in place of Ge or Si. It is negative where the dopant prefers the interface, which reaches from about 3.6 Å under the boundary to 2.9 Å over it. The boundary is the height at which Si, below, meets Ge. The energies in sites count from that lowest site at the interface. Every cell is neutral and has one dopant, so in an interior too the dopants form a sheet. Its carriers can pass to the other side, 1 to 2 nm away, so that reference isn't a bulk crystal's at a set Fermi level. The shift is the rise that the dopant gives to the bands of Ge against those of Si, from the electrostatic potential at each side's deep atoms, followed along its slope to the boundary. Only one of the cell's two interfaces is doped. An offset is the edge of Ge less that of Si. Mg was also tried as an interstitial, with DFT only where the potential put that near the lowest. Sites that replace different atoms are compared at the chemical potentials that the crystals Si and Ge set.", "dopant_density_in_1e14_per_cm2": 1.69, "segregation_energy_eV": {"from the interior of Si": {"r2SCAN": -0.97, "HSE06": -0.99}, "from the interior of Ge": {"r2SCAN": 0.08, "HSE06": 0.07}}, "band_offset_shift_eV": {"r2SCAN": null, "HSE06": null}, "lowest_site_at_the_interface": {"relaxed_in": "r2SCAN", "place": "the second atomic layer of Ge", "sort": "in place of Ge", "height_over_the_boundary_A": 2.2, "neighbours": "4 Ge at 2.54 to 2.59 Å", "replaces_atom": 85}, "partition_energy_eV": {"inside Ge less inside Si": {"r2SCAN": -1.05, "HSE06": -1.07}}, "band_offsets_eV": {"r2SCAN": {"clean": {"valence": 0.81, "conduction": 0.32}}, "HSE06": {"clean": {"valence": 0.87, "conduction": 0.27}}}, "at_a_lower_density_in_r2SCAN": {"dopant_density_in_1e14_per_cm2": 0.84, "segregation_energy_eV": {"from the interior of Si": -1.05, "from the interior of Ge": 0.13}, "band_offset_shift_eV": null, "neighbours_at_the_interface": "4 Ge at 2.51 Å"}, "sites": [{"relaxed_in": "r2SCAN", "place": "the interior of Si", "sort": "in place of Si", "height_over_the_boundary_A": -14.3, "neighbours": "4 Si at 2.58 to 2.59 Å", "replaces_atom": 37, "counts_as_the_interface": false, "energy_eV": {"r2SCAN": 0.97, "HSE06": 0.99}}, {"relaxed_in": "r2SCAN", "place": "the sixth atomic layer of Si", "sort": "in place of Si", "height_over_the_boundary_A": -7.5, "neighbours": "4 Si at 2.58 to 2.59 Å", "replaces_atom": 57, "counts_as_the_interface": false, "energy_eV": {"r2SCAN": 0.96}}, {"relaxed_in": "r2SCAN", "place": "the third atomic layer of Si", "sort": "in place of Si", "height_over_the_boundary_A": -3.3, "neighbours": "4 Si at 2.56 to 2.63 Å", "replaces_atom": 69, "counts_as_the_interface": true, "energy_eV": {"r2SCAN": 0.89}, "band_offset_shift_eV": {"r2SCAN": null}}, {"relaxed_in": "r2SCAN", "place": "the second atomic layer of Si", "sort": "in place of Si", "height_over_the_boundary_A": -2.0, "neighbours": "4 Si at 2.55 to 2.61 Å", "replaces_atom": 73, "counts_as_the_interface": true, "energy_eV": {"r2SCAN": 0.88}, "band_offset_shift_eV": {"r2SCAN": null}}, {"relaxed_in": "r2SCAN", "place": "the first atomic layer of Si", "sort": "in place of Si", "height_over_the_boundary_A": -0.7, "neighbours": "2 Si at 2.54 Å and 2 Ge at 2.61 Å", "replaces_atom": 77, "counts_as_the_interface": true, "energy_eV": {"r2SCAN": 0.49}, "band_offset_shift_eV": {"r2SCAN": null}}, {"relaxed_in": "r2SCAN", "place": "the first atomic layer of Ge", "sort": "in place of Ge", "height_over_the_boundary_A": 0.7, "neighbours": "2 Si at 2.53 Å and 2 Ge at 2.60 Å", "replaces_atom": 81, "counts_as_the_interface": true, "energy_eV": {"r2SCAN": 0.42}, "band_offset_shift_eV": {"r2SCAN": null}}, {"relaxed_in": "r2SCAN", "place": "the second atomic layer of Ge", "sort": "in place of Ge", "height_over_the_boundary_A": 2.2, "neighbours": "4 Ge at 2.54 to 2.59 Å", "replaces_atom": 85, "counts_as_the_interface": true, "energy_eV": {"r2SCAN": 0.0, "HSE06": 0.0}, "band_offset_shift_eV": {"r2SCAN": null, "HSE06": null}}, {"relaxed_in": "r2SCAN", "place": "the interior of Ge", "sort": "in place of Ge", "height_over_the_boundary_A": 13.9, "neighbours": "4 Ge at 2.55 to 2.56 Å", "replaces_atom": 117, "counts_as_the_interface": false, "energy_eV": {"r2SCAN": -0.08, "HSE06": -0.07}}], "change_in_an_electrons_potential_energy": {"about": "In r²SCAN, with the dopant on that lowest site: the median over the other atoms in slices of 4 Å, against the deep atoms of Si.", "height_over_the_boundary_A": [-26, -22, -18, -14, -10, -6, -2, 2, 7, 10, 14, 18, 22, 25, 28], "eV": [-0.12, -0.09, -0.05, -0.01, 0.03, 0.07, 0.12, 0.03, -0.05, -0.12, -0.16, -0.17, -0.17, -0.15, -0.14]}, "why_null": ["For r²SCAN's shift, HSE06's shift, the lower density's shift and a shift in sites: the doped cell has a partly filled band or bent bands, so that the shift depends on where it's read."], "structures": {"about": "Cartesian positions in Å, both relaxed in r²SCAN. The doped one has the lowest site at the interface, and began from PET-MAD's relaxed structure. Atoms count from 1.", "cell": [[7.6995, 0.0, 0.0], [0.0, 7.6995, 0.0], [0.0, 0.0, 56.3538]], "boundary_z": 27.24, "clean": ["Si -0.001 0.001 0.698", "Si -0.001 3.850 0.698", "Si 3.849 0.000 0.698", "Si 3.849 3.850 0.699", "Si 1.924 0.000 2.054", "Si 1.924 3.850 2.054", "Si 5.774 0.000 2.054", "Si 5.774 3.850 2.054", "Si 1.924 1.925 3.415", "Si 1.924 5.775 3.416", "Si 5.774 1.925 3.415", "Si 5.774 5.775 3.416", "Si -0.001 1.925 4.776", "Si -0.001 5.775 4.776", "Si 3.849 1.925 4.776", "Si 3.849 5.775 4.776", "Si -0.001 0.000 6.136", "Si -0.001 3.850 6.136", "Si 3.849 0.000 6.137", "Si 3.849 3.850 6.136", "Si 1.924 0.000 7.497", "Si 1.924 3.850 7.497", "Si 5.774 0.001 7.497", "Si 5.774 3.850 7.497", "Si 1.924 1.925 8.858", "Si 1.924 5.775 8.857", "Si 5.774 1.926 8.857", "Si 5.774 5.775 8.857", "Si -0.001 1.925 10.218", "Si -0.001 5.775 10.218", "Si 3.849 1.925 10.218", "Si 3.849 5.775 10.218", "Si -0.001 0.000 11.578", "Si -0.001 3.850 11.578", "Si 3.849 0.000 11.578", "Si 3.849 3.850 11.578", "Si 1.924 0.000 12.939", "Si 1.924 3.850 12.939", "Si 5.774 0.000 12.939", "Si 5.774 3.850 12.939", "Si 1.924 1.925 14.299", "Si 1.924 5.775 14.299", "Si 5.774 1.925 14.299", "Si 5.774 5.775 14.299", "Si -0.001 1.925 15.660", "Si -0.001 5.774 15.660", "Si 3.849 1.925 15.660", "Si 3.849 5.775 15.660", "Si -0.001 0.000 17.020", "Si -0.001 3.850 17.020", "Si 3.849 0.000 17.020", "Si 3.849 3.850 17.020", "Si 1.924 0.000 18.381", "Si 1.924 3.850 18.381", "Si 5.774 0.000 18.381", "Si 5.774 3.850 18.381", "Si 1.925 1.925 19.741", "Si 1.924 5.775 19.741", "Si 5.774 1.925 19.741", "Si 5.774 5.775 19.741", "Si 0.000 1.924 21.102", "Si -0.001 5.774 21.102", "Si 3.850 1.924 21.102", "Si 3.849 5.774 21.101", "Si -0.001 -0.001 22.462", "Si -0.001 3.849 22.462", "Si 3.849 -0.001 22.462", "Si 3.849 3.849 22.462", "Si 1.924 -0.001 23.822", "Si 1.924 3.849 23.823", "Si 5.773 0.000 23.822", "Si 5.774 3.849 23.823", "Si 1.924 1.924 25.184", "Si 1.925 5.774 25.184", "Si 5.774 1.924 25.184", "Si 5.774 5.774 25.184", "Si -0.001 1.924 26.540", "Si 0.000 5.774 26.540", "Si 3.849 1.924 26.540", "Si 3.849 5.774 26.540", "Ge -0.002 -0.001 27.943", "Ge -0.001 3.849 27.943", "Ge 3.848 -0.001 27.943", "Ge 3.849 3.849 27.943", "Ge 1.923 0.000 29.405", "Ge 1.924 3.849 29.405", "Ge 5.773 -0.001 29.405", "Ge 5.774 3.850 29.404", "Ge 1.925 1.925 30.861", "Ge 1.925 5.774 30.861", "Ge 5.775 1.925 30.861", "Ge 5.775 5.774 30.861", "Ge 0.000 1.925 32.319", "Ge 0.000 5.775 32.319", "Ge 3.850 1.925 32.318", "Ge 3.850 5.774 32.319", "Ge -0.001 0.000 33.777", "Ge -0.001 3.850 33.777", "Ge 3.849 0.000 33.776", "Ge 3.848 3.849 33.777", "Ge 1.924 0.001 35.235", "Ge 1.924 3.850 35.235", "Ge 5.774 0.000 35.235", "Ge 5.774 3.850 35.235", "Ge 1.925 1.925 36.694", "Ge 1.924 5.775 36.692", "Ge 5.775 1.925 36.693", "Ge 5.774 5.775 36.693", "Ge 0.000 1.924 38.151", "Ge -0.001 5.775 38.151", "Ge 3.850 1.926 38.151", "Ge 3.849 5.775 38.151", "Ge 0.000 0.000 39.610", "Ge -0.001 3.850 39.609", "Ge 3.849 0.001 39.609", "Ge 3.849 3.851 39.609", "Ge 1.925 0.001 41.067", "Ge 1.924 3.851 41.067", "Ge 5.774 0.000 41.067", "Ge 5.774 3.850 41.067", "Ge 1.924 1.926 42.525", "Ge 1.924 5.775 42.525", "Ge 5.774 1.925 42.525", "Ge 5.774 5.774 42.526", "Ge -0.001 1.926 43.983", "Ge -0.001 5.775 43.983", "Ge 3.849 1.925 43.983", "Ge 3.849 5.775 43.983", "Ge 0.000 0.001 45.441", "Ge 0.000 3.850 45.441", "Ge 3.850 0.000 45.441", "Ge 3.850 3.850 45.442", "Ge 1.925 0.000 46.899", "Ge 1.925 3.849 46.899", "Ge 5.775 0.001 46.899", "Ge 5.775 3.851 46.900", "Ge 1.924 1.925 48.357", "Ge 1.924 5.774 48.357", "Ge 5.773 1.926 48.357", "Ge 5.774 5.776 48.357", "Ge -0.001 1.925 49.815", "Ge 0.000 5.775 49.816", "Ge 3.849 1.925 49.816", "Ge 3.849 5.775 49.815", "Ge 0.000 0.001 51.274", "Ge 0.000 3.850 51.273", "Ge 3.850 0.000 51.273", "Ge 3.850 3.851 51.273", "Ge 1.925 0.001 52.732", "Ge 1.925 3.850 52.731", "Ge 5.775 0.000 52.731", "Ge 5.775 3.850 52.731", "Ge 1.924 1.926 54.187", "Ge 1.924 5.775 54.187", "Ge 5.774 1.925 54.187", "Ge 5.774 5.775 54.187", "Ge -0.001 1.925 55.649", "Ge -0.001 5.775 55.649", "Ge 3.849 1.925 55.649", "Ge 3.849 5.775 55.649"], "doped": ["Si 0.001 -0.001 0.696", "Si 0.001 3.849 0.697", "Si 3.851 -0.001 0.696", "Si 3.851 3.849 0.697", "Si 1.926 -0.001 2.047", "Si 1.926 3.849 2.047", "Si 5.775 -0.001 2.047", "Si 5.775 3.849 2.047", "Si 1.926 1.924 3.403", "Si 1.926 5.774 3.403", "Si 5.775 1.924 3.403", "Si 5.775 5.774 3.403", "Si 0.001 1.924 4.759", "Si 0.001 5.773 4.759", "Si 3.851 1.924 4.759", "Si 3.851 5.773 4.759", "Si 0.001 -0.001 6.114", "Si 0.001 3.849 6.114", "Si 3.851 -0.001 6.114", "Si 3.851 3.849 6.114", "Si 1.926 -0.001 7.468", "Si 1.926 3.849 7.469", "Si 5.776 -0.001 7.469", "Si 5.776 3.849 7.469", "Si 1.926 1.923 8.824", "Si 1.926 5.774 8.824", "Si 5.776 1.924 8.825", "Si 5.776 5.774 8.825", "Si 0.001 1.923 10.179", "Si 0.001 5.774 10.179", "Si 3.850 1.923 10.179", "Si 3.850 5.774 10.179", "Si 0.001 -0.001 11.535", "Si 0.002 3.849 11.534", "Si 3.850 -0.001 11.535", "Si 3.850 3.849 11.534", "Si 1.926 -0.001 12.892", "Si 1.926 3.849 12.890", "Si 5.776 -0.001 12.890", "Si 5.776 3.849 12.887", "Si 1.926 1.925 14.246", "Si 1.926 5.773 14.246", "Si 5.776 1.926 14.243", "Si 5.776 5.772 14.243", "Si -0.001 1.926 15.600", "Si 0.000 5.772 15.600", "Si 3.852 1.926 15.600", "Si 3.852 5.772 15.600", "Si -0.002 -0.001 16.952", "Si 0.000 3.849 16.959", "Si 3.854 -0.001 16.952", "Si 3.852 3.849 16.959", "Si 1.926 -0.001 18.298", "Si 1.926 3.849 18.313", "Si 5.776 -0.001 18.312", "Si 5.776 3.849 18.318", "Si 1.926 1.916 19.659", "Si 1.926 5.782 19.659", "Si 5.776 1.921 19.672", "Si 5.776 5.777 19.672", "Si 0.008 1.916 21.021", "Si 0.008 5.782 21.021", "Si 3.844 1.916 21.021", "Si 3.844 5.782 21.021", "Si 0.005 -0.001 22.391", "Si 0.018 3.849 22.359", "Si 3.847 -0.001 22.391", "Si 3.835 3.849 22.359", "Si 1.926 -0.001 23.761", "Si 1.926 3.849 23.742", "Si 5.776 -0.001 23.748", "Si 5.776 3.849 23.673", "Si 1.926 1.932 25.115", "Si 1.926 5.765 25.115", "Si 5.776 1.964 25.057", "Si 5.776 5.734 25.057", "Si -0.028 1.934 26.441", "Si -0.028 5.764 26.441", "Si 3.880 1.934 26.441", "Si 3.880 5.764 26.441", "Ge -0.022 -0.001 27.790", "Ge -0.017 3.849 27.879", "Ge 3.874 -0.001 27.790", "Ge 3.869 3.849 27.879", "Mg 1.926 -0.001 29.418", "Ge 1.926 3.849 29.335", "Ge 5.776 -0.001 29.342", "Ge 5.776 3.849 29.372", "Ge 1.926 2.038 31.016", "Ge 1.926 5.661 31.016", "Ge 5.776 1.920 30.832", "Ge 5.776 5.778 30.832", "Ge -0.040 1.967 32.365", "Ge -0.040 5.732 32.365", "Ge 3.892 1.967 32.365", "Ge 3.892 5.732 32.365", "Ge -0.008 0.000 33.795", "Ge -0.056 3.849 33.885", "Ge 3.859 0.000 33.795", "Ge 3.907 3.849 33.885", "Ge 1.926 -0.001 35.249", "Ge 1.926 3.849 35.264", "Ge 5.775 -0.001 35.269", "Ge 5.775 3.849 35.385", "Ge 1.925 1.919 36.725", "Ge 1.925 5.780 36.725", "Ge 5.775 1.893 36.773", "Ge 5.775 5.806 36.773", "Ge 0.013 1.913 38.202", "Ge 0.013 5.785 38.202", "Ge 3.838 1.913 38.202", "Ge 3.838 5.785 38.202", "Ge 0.014 -0.001 39.667", "Ge 0.004 3.849 39.645", "Ge 3.837 -0.001 39.667", "Ge 3.847 3.849 39.645", "Ge 1.925 -0.001 41.132", "Ge 1.925 3.849 41.106", "Ge 5.775 -0.001 41.105", "Ge 5.775 3.849 41.098", "Ge 1.925 1.931 42.570", "Ge 1.925 5.767 42.570", "Ge 5.775 1.926 42.558", "Ge 5.775 5.772 42.558", "Ge -0.003 1.927 44.019", "Ge -0.003 5.771 44.019", "Ge 3.854 1.927 44.018", "Ge 3.854 5.771 44.019", "Ge -0.001 -0.001 45.470", "Ge -0.003 3.849 45.475", "Ge 3.851 -0.001 45.470", "Ge 3.853 3.849 45.475", "Ge 1.925 -0.001 46.924", "Ge 1.925 3.849 46.926", "Ge 5.775 -0.001 46.926", "Ge 5.775 3.849 46.932", "Ge 1.925 1.923 48.380", "Ge 1.925 5.774 48.380", "Ge 5.775 1.922 48.383", "Ge 5.775 5.775 48.383", "Ge 0.001 1.923 49.836", "Ge 0.001 5.774 49.836", "Ge 3.850 1.923 49.836", "Ge 3.850 5.774 49.836", "Ge 0.001 -0.001 51.290", "Ge 0.001 3.849 51.289", "Ge 3.850 -0.001 51.290", "Ge 3.850 3.849 51.289", "Ge 1.925 -0.001 52.744", "Ge 1.925 3.849 52.743", "Ge 5.775 -0.001 52.743", "Ge 5.775 3.849 52.742", "Ge 1.925 1.924 54.195", "Ge 1.925 5.773 54.195", "Ge 5.775 1.924 54.195", "Ge 5.775 5.773 54.195", "Ge 0.000 1.924 55.652", "Ge 0.000 5.773 55.652", "Ge 3.851 1.924 55.652", "Ge 3.851 5.773 55.652"]}, "run_times": ["r²SCAN relaxation in our DFT code, 28 runs (160 to 161 atoms): 106 to 419 s each on 16 vCPUs (AMD EPYC, Intel Xeon).", "search of the dopant's sites with the learned potential PET-MAD (160 atoms): 309 s on 16 vCPUs (Intel Xeon).", "r²SCAN single point in our DFT code, 18 runs (2 to 160 atoms): 4 to 323 s each on 16 vCPUs (AMD EPYC, Intel Xeon).", "r²SCAN relaxation in our DFT code, 12 runs (160 to 320 atoms): 99 to 473 s each on 32 vCPUs (AMD EPYC).", "r²SCAN single point in our DFT code, 8 runs (160 atoms): 376 to 700 s each on 60 vCPUs (AMD EPYC, Intel Xeon).", "r²SCAN single point in our DFT code, 13 runs (160 to 320 atoms): 180 to 512 s each on 32 vCPUs (AMD EPYC).", "HSE06 single point in our DFT code, 8 runs (160 atoms): 99 to 304 s each on 32 vCPUs (AMD EPYC).", "HSE06 single point in our DFT code, 2 runs (2 atoms): 7 to 8 s each on 16 vCPUs (AMD EPYC).", "r²SCAN band edges of a bulk crystal in our DFT code, 4 runs (2 atoms): 4 to 6 s each on 16 vCPUs (AMD EPYC).", "HSE06 band edges of a bulk crystal in our DFT code, 2 runs (2 atoms): 6 to 8 s each on 16 vCPUs (AMD EPYC)."]}